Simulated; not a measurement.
{"formula": "CuCoO2", "space_group": "R-3m", "property": "effective masses", "method": {"name": "r²SCAN+U without spin–orbit coupling or phonons, as the bare bands' conductivity masses, averaged over each edge's carriers at 300 K", "program": "The DFT code and BoltzTraP2 26.3.1"}, "notes": ["A carrier's mass is the harmonic mean over directions.", "The distance to the next band is the least at one k-point, among the states within 0.1 eV of the edge.", "Coordinates of k are in the reciprocal axes of the conventional cell.", "The remaining notes are on the crystal's structure and ground state.", "r²SCAN+U puts Cu's and Ag's filled d levels too high, so such a compound's gap is typically 0.8 to 1.5 eV too narrow, and can close."], "caution": "Some of these results are doubtful; see the notes after them.", "structure": {"cell": {"a": 2.837, "c": 16.887}, "sites": [["Cu", "3a", 0, 0, 0], ["Co", "3b", 0, 0, 0.5], ["O", "6c", 0, 0, 0.1088]], "relaxed_in": "r²SCAN+U (U = 2.3 eV on Co)", "starting_structure": "a guess, made by putting other elements into another crystal's structure, and relaxing or resizing it with learned potentials"}, "values": {"electron_mass_mₑ": 0.85, "electron_masses_by_direction_mₑ": {"in the ab plane": 0.92, "along c": 0.74}, "electron_density_of_states_mass_mₑ": 2.9, "effective_density_of_conduction_states_at_300_K_per_cm3": 1.2e+20, "conduction_bottom_at": "near k = (0, 0.32, 0.94)", "distance_to_the_next_conduction_band_eV": 1.28, "hole_mass_mₑ": 3.7, "hole_masses_by_direction_mₑ": {"in the ab plane": 2.6, "along c": 33}, "hole_density_of_states_mass_mₑ": 28, "effective_density_of_valence_states_at_300_K_per_cm3": 3.7e+21, "valence_top_at": "near k = (0.33, 0.27, 1.5)", "distance_to_the_next_valence_band_eV": 1.02}, "ground_state": {"method": "r²SCAN+U", "program": "dft", "energy_above_hull_meV_per_atom": 0, "magnetic_order": "none"}, "notes_on_the_results": {"notes": ["The gap of these bands, 1.33 eV, is well under HSE06's with spin–orbit coupling, 2.42, but HSE06 can overstate the gaps of such compounds, so either may be the nearer.", "The remaining notes are on the crystal's structure and ground state.", "The crystal's relaxation began in space group C2/m with 4 atoms in the primitive cell, and ended within 0.03 Å of the higher symmetry of space group R-3m."], "on_the_method": {"known_error": "We have no test on bands as narrow as its holes', whose masses depend strongly on the functional and the U, and whose real carriers often hop as small polarons."}}, "run_times": {"this_property": ["r²SCAN+U single point with band energies, 6 runs (4 atoms, 1,323 k-points): from 7 s (bands at 144 k-points) to 11 s (bands at 292 k-points) on 4 vCPUs (AMD EPYC), summing to 56 s.", "BoltzTraP2, band interpolation and Boltzmann transport (4 atoms, 2 bands, 648 irreducible k-points): 16 s on 4 vCPUs (AMD EPYC).", "Together these used 4.8 vCPU-minutes."]}}